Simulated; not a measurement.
{"formula": "Ni2Zn3Si", "space_group": "Fd-3m", "property": "plasma frequency and Fermi velocity", "method": {"name": "r²SCAN", "program": "The DFT code and BoltzTraP2 26.3.1", "known_error": "In our tests on 28 metals, its plasma frequencies missed the measured ones by 13% in the median and were mostly too high, most of all in the magnets Fe and FeSn, at 1.7 and 2.6 times the measured."}, "notes": ["BoltzTraP2 interpolated the bands from 73 irreducible k-points. The sums over the Fermi surface are at 300 K, without spin–orbit coupling. The plasma frequency is Drude's, unscreened. All electrons are taken to have one mean free path λ, which isn't calculated. Correlations that make electrons heavier are left out."], "structure": {"origin_choice": 2, "cell": {"a": 10.591}, "sites": [["Ni", "32e", 0.2113, 0.2113, 0.2113], ["Zn", "48f", 0.4377, 0.125, 0.125], ["Si", "16c", 0, 0, 0]], "relaxed_in": "r²SCAN", "starting_structure": "a calculated one from the Materials Project"}, "values": {"plasma_frequency_eV": 4.85, "rms_fermi_velocity_1e5_m_per_s": 6.12, "resistivity_times_mean_free_path_1e-16_ohm_m2": 13.2}, "ground_state": {"method": "r²SCAN", "program": "dft", "energy_above_hull_meV_per_atom": 0, "magnetic_order": "none"}, "run_times": {"this_property": ["r²SCAN single point with band energies, 5 runs (24 atoms, 6×6×6 k-mesh): from 10 s (bands at 20 k-points) to 41 s (bands at 320 k-points) on 16 vCPUs (AMD EPYC), summing to 1.9 min.", "BoltzTraP2, band interpolation and Boltzmann transport, 3 runs (24 atoms, 7 bands): from 4 s (20 irreducible k-points) to 6 s (73 irreducible k-points) on 4 vCPUs (AMD EPYC), summing to 14 s.", "Together these used 32 vCPU-minutes."]}}